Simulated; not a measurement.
{"formula": "Sn3N4", "space_group": "Fd-3m", "property": "the elastic constants, and the bulk, shear and Young's moduli", "method": {"name": "small strains, starting from the crystal as relaxed in BLYP", "program": "our DFT code", "run_in": "BLYP", "as_run": ["Our DFT code strained the relaxed crystal, in BLYP."], "in_general": "The cell is strained slightly along each independent direction, its atoms are relaxed, and the elastic constants are read from the stresses, in the ground state's own method and magnetic order. The moduli are Hill's means for a dense polycrystal at 0 K. They say how a perfect crystal gives at first, and nothing of when it yields or breaks. Our DFT code, VASP or ABINIT gives the forces and stresses, and our own scripts fit the constants to them. Outside our DFT code they also relax the atoms, and they correct VASP's stress for its cutoff."}, "notes": ["Our DFT code strained the relaxed crystal, in BLYP."], "values": {"bulk_modulus_in_GPa": 137, "shear_modulus_in_GPa": 89, "Young's_modulus_in_GPa": 219}, "structure": {"origin_choice": 2, "cell": {"a": 9.266}, "sites": [["Sn", "8a", 0.125, 0.125, 0.125], ["Sn", "16d", 0.5, 0.5, 0.5], ["N", "32e", 0.2594, 0.2594, 0.2594]], "relaxed_in": "BLYP", "starting_structure": "a calculated one from the Materials Project"}, "notes_on_the_results": {"notes": ["Elastic constants in GPa (atoms relaxed under strains of about 2%): C₁₁ = 215, C₁₂ = 97.8, C₄₄ = 117.", "A polycrystal, by Hill's mean: bulk modulus 137 GPa, shear modulus 88.8 GPa, Young's modulus 219 GPa, Poisson's ratio 0.23."]}, "run_times": {"this_calculation": ["Our DFT code, BLYP relaxation in a fixed cell for the elastic constants, 2 runs (14 atoms, 11×11×11 k-mesh): 60 s (5 steps) and 69 s (4 steps) on 16 vCPUs (Intel Xeon)."]}}